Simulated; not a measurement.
{"molecule": "CH2=NH", "what": "How methanimine ionises, takes up an electron and breaks into ions, in the gas", "formula": "CH3N", "smiles": "C=N", "about": "Each species is calculated as one molecule in vacuum, in its lowest form found. Molecules are chosen to fill series, and some have never been made.", "series": ["The ions of the imines X=NH, in the gas", "The ions of CNHₙ, in the gas", "Ions by the loss of H from the imines X=NH, in the gas", "Ions by the loss of H from CNHₙ, in the gas", "Ions by the loss of NH from the imines X=NH, in the gas"], "method": {"program": "PySCF 2.15.1, with density fitting. Our own code converges most of its orbitals, by direct minimisation, moves the atoms, and does some of its sums in a faster order.", "structures": "Relaxed in ωB97X-D3(BJ) and def2-TZVP (def2-SVP on C and H past 12 atoms), with core potentials beyond Kr, and with diffuse s and p functions for an anion. Differences of its forces gave the harmonic vibrations. Hirshfeld's charges and spins rest on spherical, spin-restricted Hartree–Fock atoms in their ground configurations, with fractional fillings.", "search": "A neutral's shapes, conformers and spins were searched with the learned potential OrbMol-v2, and then with DFT. Each ion was relaxed in its likely spins, first in def2-SVP, from the neutral's structure, from forms that the potential proposed and, with up to 8 atoms, from stretched and bent ones. It's the lowest form that any start reached, even if its bonds changed. Other isomers weren't searched for, and may lie lower.", "energies": "Differences of single points on those structures, with all electrons and scalar relativity (X2C), in x2c-TZVPPall with diffuse s, p and d functions (on H, x2c-TZVPall with a diffuse s). Each electronic state is the lowest found in ωB97X-D3(BJ), and the other methods start from it. Open shells are unrestricted, and so is a singlet where that was found to lower it. The main method is ωB97M-V, whose VV10 term is added after convergence, and B2GP-PLYP is a double hybrid. Each species has the spin that is lowest in ωB97M-V, unless all three other functionals put another lower. PBE0, and r²SCAN more so, tend to spread a hole or an extra electron too widely, which makes such ions too stable. An anion counts only if it holds its electron, in ωB97M-V and at its own structure, since the energy of one that doesn't depends on the basis.", "CCSD(T)": "On BHandHLYP's determinant of the same state, in x2c-QZVPPall with diffuse s to f functions (on H, x2c-TZVPPall with diffuse s and p). The empty orbitals are cut to the natural ones with fillings over about 10⁻⁴, and MP2 adds the rest. The valence is correlated, with the outer core of groups 1 to 12 and the filled d shell of groups 13 and 14. It isn't extrapolated to a complete basis.", "shared_terms": "Every method's value includes the same spin–orbit shift, from two-component X2C with Boettger's screening, in a split-valence basis, with 30% exact and 70% non-collinear Slater exchange, whose spin part is scaled where a transition metal's spin would otherwise change. In tests that scaling itself lowered a state by up to 0.14 eV (2% of an ionisation energy), and which states had it isn't recorded. The shift can also miss much of a degenerate level's lowering, which matters most in small radicals of heavy metals. Adiabatic values and thresholds are for 0 K, with the same unscaled zero-point energies. Vertical ones have none. An affinity is positive where the anion lies below the neutral.", "neutrals_whose_search_was_refined_in_PBE0-D3(BJ)_in_dft": ["CH2=NH", "CH2"]}, "checks_against_measurements": ["On 58 measured vertical ionisation energies of main-group molecules (all closed-shell, and mostly halides, hydrides and organics), ωB97M-V is off by a mean of 0.14 eV (1.3%), which passes the limit of 3% that was set beforehand, as do its trends. Its mean signed error is -0.7%, and its largest is 0.64 eV. Its differences between related molecules are 8% off, and 123 of the 123 that are clearly not zero have the right sign. The other methods' mean errors are PBE0-D3(BJ) 2.6% on 58, r²SCAN-D4 3.9% on 58, B2GP-PLYP-D3(BJ) 1.5% on 58, CCSD(T) 0.8% on 57.", "On 34 measured adiabatic ionisation energies of main-group molecules (mostly small hydrides, halides and alkyls, and none of Ga, In, Sn or Zn), ωB97M-V is off by a mean of 0.16 eV (1.6%), which passes the limit of 3% that was set beforehand, as do its trends. Its mean signed error is -1.5%, and its largest is 0.49 eV. Its differences between related molecules are 6% off, and 62 of the 63 that are clearly not zero have the right sign. The other methods' mean errors are PBE0-D3(BJ) 2.0% on 52, r²SCAN-D4 2.6% on 52, B2GP-PLYP-D3(BJ) 1.4% on 52, CCSD(T) 0.7% on 52. Cases that ωB97M-V was probably fitted to don't count for it.", "On 16 measured thresholds of dissociative ionisation (of halomethanes, three hydrides and three carbonyls), ωB97M-V is off by a mean of 0.25 eV (2.1%), which passes the limit of 3% that was set beforehand, as do its trends. Its mean signed error is -2.1%, and its largest is 0.86 eV. Its differences between related molecules are 8% off, and 20 of the 21 that are clearly not zero have the right sign. The other methods' mean errors are PBE0-D3(BJ) 0.8% on 16, r²SCAN-D4 2.1% on 16, B2GP-PLYP-D3(BJ) 4.0% on 16, CCSD(T) 1.0% on 14.", "Vertical affinities and the other thresholds have no check of their own."], "check_of_the_search": "120 of these molecules, of up to 25 atoms, were drawn at random and calculated again from other starts, with twice the search. Of 63 main-group ones, 59 kept their ionisation energies and adiabatic affinity within 0.05 eV (about 0.5% of an ionisation energy), and in 1 a value changed by over 0.2 eV or only one search found the ion. Of 57 with a transition metal, 54 kept their ionisation energies and adiabatic affinity within 0.05 eV (about 0.5% of an ionisation energy), and in none a value changed by over 0.2 eV or only one search found the ion.", "check_in_a_second_code": "Psi4 1.11 repeated ωB97M-V's single points for 56 small molecules drawn at random, from its own first guess and with no search for the electronic state. Of 99 adiabatic ionisation energies and affinities, 88 agree within 0.02 eV (about 0.2% of an ionisation energy, or 1% of an affinity), and 9 differ by over 0.1 eV. In 8 of those Psi4's total energies are the higher, as they would be if it stopped in a higher state. The median difference is 0.3 meV. ", "doubts": ["Some of these results are doubtful; see the notes after them."], "ionisation": {"vertical_ionisation_energy": {"eV": {"ωB97M-V": 10.67, "PBE0-D3(BJ)": 10.55, "r²SCAN-D4": 10.45, "B2GP-PLYP-D3(BJ)": 10.68, "CCSD(T)": 10.71}, "agreement": "They agree on its sign, and span 0.26 eV (2% of ωB97M-V's).", "of_which_eV": {"spin–orbit": 0.0}}, "adiabatic_ionisation_energy": {"eV": {"ωB97M-V": 9.81, "PBE0-D3(BJ)": 9.7, "r²SCAN-D4": 9.61, "B2GP-PLYP-D3(BJ)": 9.82, "CCSD(T)": 9.9}, "agreement": "They agree on its sign, and span 0.29 eV (3% of ωB97M-V's).", "of_which_eV": {"zero-point": -0.11, "spin–orbit": 0.0}}, "the_ion's_relaxation_from_the_neutral's_structure_in_ωB97M-V_eV": -0.75, "the_orbital_that_is_emptied_in_ωB97M-V": {"percent_on": {"N 2p": 67, "H 1s": 17, "N 2s": 11}, "rms_radius_Å": 1.3, "without_that_electron_it_is_a": "doublet"}}, "attachment": {"notes": ["At the neutral's structure, CH2=NH⁻ isn't bound in these calculations, so no vertical affinity is given.", "No form of CH2=NH⁻ was found that holds its electron and lies less than 1 eV above CH2=NH, in ωB97X-D3(BJ) and without zero-point energy."]}, "breaking": {"a_threshold_is": "The least energy that an electron has to bring, for two parts at rest in their lowest forms. An ion can appear later than that, since no barrier or rate of breaking is calculated, and attachment happens only at the molecule's resonances, which aren't calculated either. A negative threshold means that the step gives out energy. To break a bond into neutrals or an ion pair, an electron usually has to excite the molecule first, which can take several eV more than the energy given. Only the breaks that are listed were calculated, and another, such as one within a ligand or the loss of H2 or HX, may need less.", "breaks": [{"parts": [{"species": "H2CN", "name": "methaniminyl radical", "spins": {"H2CN": "doublet", "H2CN⁺": "singlet", "H2CN⁻": "singlet"}, "in_ωB97M-V_eV": {"adiabatic ionisation energy, to H2CN⁺ (rearranged)": 7.39, "adiabatic electron affinity": 0.49}, "notes": ["H2CN⁺ has 1 stretched or broken C–H bond (2.15 Å) and 1 new N–H contact at a bonding distance (1.02 Å).", "In the search's def2-SVP, the lowest form with the neutral's bonds is a singlet 3.2 eV higher, which may not be a minimum."]}, {"species": "H", "name": "hydrogen atom", "spins": {"H": "doublet", "H⁺": "singlet", "H⁻": "singlet"}, "in_ωB97M-V_eV": {"adiabatic ionisation energy": 13.45, "adiabatic electron affinity": 0.76}}], "thresholds": [{"bond dissociation energy at 0 K": "CH2=NH → H2CN + H", "eV": {"ωB97M-V": 3.7, "PBE0-D3(BJ)": 3.57, "r²SCAN-D4": 3.5, "B2GP-PLYP-D3(BJ)": 3.65, "CCSD(T)": 3.71}, "agreement": "They agree on its sign, and span 0.21 eV (6% of ωB97M-V's).", "of_which_eV": {"zero-point": -0.4, "spin–orbit": 0.0}}, {"dissociative ionisation": "e⁻ + CH2=NH → H2CN⁺ (rearranged) + H + 2 e⁻", "eV": {"ωB97M-V": 11.09, "PBE0-D3(BJ)": 11.17, "r²SCAN-D4": 11.17, "B2GP-PLYP-D3(BJ)": 10.98, "CCSD(T)": 11.08}, "agreement": "They agree on its sign, and span 0.19 eV (2% of ωB97M-V's).", "of_which_eV": {"zero-point": -0.33, "spin–orbit": 0.0}, "dissociation_energy_of_CH2=NH⁺_into_these_in_ωB97M-V_eV": 1.27}, {"dissociative ionisation": "e⁻ + CH2=NH → H2CN + H⁺ + 2 e⁻", "eV": {"ωB97M-V": 17.15, "PBE0-D3(BJ)": 17.21, "r²SCAN-D4": 17.1, "B2GP-PLYP-D3(BJ)": 17.23, "CCSD(T)": 17.31}, "agreement": "They agree on its sign, and span 0.21 eV (1% of ωB97M-V's).", "of_which_eV": {"zero-point": -0.4, "spin–orbit": 0.0}, "dissociation_energy_of_CH2=NH⁺_into_these_in_ωB97M-V_eV": 7.34}, {"dissociative attachment": "e⁻ + CH2=NH → H2CN⁻ + H", "eV": {"ωB97M-V": 3.2, "PBE0-D3(BJ)": 3.17, "r²SCAN-D4": 3.12, "B2GP-PLYP-D3(BJ)": 3.16, "CCSD(T)": 3.22}, "agreement": "They agree on its sign, and span 0.10 eV (3% of ωB97M-V's).", "of_which_eV": {"zero-point": -0.46, "spin–orbit": 0.0}}, {"dissociative attachment": "e⁻ + CH2=NH → H2CN + H⁻", "eV": {"ωB97M-V": 2.93, "PBE0-D3(BJ)": 2.99, "r²SCAN-D4": 2.82, "B2GP-PLYP-D3(BJ)": 3.14, "CCSD(T)": 2.99}, "agreement": "They agree on its sign, and span 0.32 eV (11% of ωB97M-V's).", "of_which_eV": {"zero-point": -0.4, "spin–orbit": 0.0}}, {"ion pair": "e⁻ + CH2=NH → H2CN⁺ (rearranged) + H⁻ + e⁻", "eV": {"ωB97M-V": 10.32, "PBE0-D3(BJ)": 10.58, "r²SCAN-D4": 10.5, "B2GP-PLYP-D3(BJ)": 10.47, "CCSD(T)": 10.36}, "agreement": "They agree on its sign, and span 0.26 eV (3% of ωB97M-V's).", "of_which_eV": {"zero-point": -0.33, "spin–orbit": 0.0}}]}, {"parts": [{"species": "CH2", "name": "methylene", "spins": {"CH2": "triplet", "CH2⁺": "doublet", "CH2⁻": "doublet"}, "in_ωB97M-V_eV": {"adiabatic ionisation energy": 10.28, "adiabatic electron affinity": 0.65}}, {"species": "NH", "name": "imidogen", "spins": {"NH": "triplet", "NH⁺": "doublet", "NH⁻": "doublet"}, "in_ωB97M-V_eV": {"adiabatic ionisation energy": 13.44, "adiabatic electron affinity": 0.31}}], "thresholds": [{"bond dissociation energy at 0 K": "CH2=NH → CH2 + NH", "eV": {"ωB97M-V": 6.74, "PBE0-D3(BJ)": 6.54, "r²SCAN-D4": 6.31, "B2GP-PLYP-D3(BJ)": 6.6, "CCSD(T)": 6.68}, "agreement": "They agree on its sign, and span 0.43 eV (6% of ωB97M-V's).", "of_which_eV": {"zero-point": -0.42, "spin–orbit": 0.0}}, {"dissociative ionisation": "e⁻ + CH2=NH → CH2⁺ + NH + 2 e⁻", "eV": {"ωB97M-V": 17.02, "PBE0-D3(BJ)": 17.01, "r²SCAN-D4": 16.91, "B2GP-PLYP-D3(BJ)": 16.86, "CCSD(T)": 17.02}, "agreement": "They agree on its sign, and span 0.16 eV (1% of ωB97M-V's).", "of_which_eV": {"zero-point": -0.45, "spin–orbit": 0.0}, "dissociation_energy_of_CH2=NH⁺_into_these_in_ωB97M-V_eV": 7.2}, {"dissociative ionisation": "e⁻ + CH2=NH → CH2 + NH⁺ + 2 e⁻", "eV": {"ωB97M-V": 20.18, "PBE0-D3(BJ)": 20.23, "r²SCAN-D4": 19.94, "B2GP-PLYP-D3(BJ)": 20.12, "CCSD(T)": 20.16}, "agreement": "They agree on its sign, and span 0.29 eV (1% of ωB97M-V's).", "of_which_eV": {"zero-point": -0.44, "spin–orbit": 0.0}, "dissociation_energy_of_CH2=NH⁺_into_these_in_ωB97M-V_eV": 10.37}, {"dissociative attachment": "e⁻ + CH2=NH → CH2⁻ + NH", "eV": {"ωB97M-V": 6.09, "PBE0-D3(BJ)": 5.99, "r²SCAN-D4": 5.78, "B2GP-PLYP-D3(BJ)": 6.05, "CCSD(T)": 6.04}, "agreement": "They agree on its sign, and span 0.31 eV (5% of ωB97M-V's).", "of_which_eV": {"zero-point": -0.46, "spin–orbit": 0.0}}, {"dissociative attachment": "e⁻ + CH2=NH → CH2 + NH⁻", "eV": {"ωB97M-V": 6.43, "PBE0-D3(BJ)": 6.31, "r²SCAN-D4": 6.01, "B2GP-PLYP-D3(BJ)": 6.36, "CCSD(T)": 6.37}, "agreement": "They agree on its sign, and span 0.42 eV (7% of ωB97M-V's).", "of_which_eV": {"zero-point": -0.43, "spin–orbit": 0.0}}, {"ion pair": "e⁻ + CH2=NH → CH2⁺ + NH⁻ + e⁻", "eV": {"ωB97M-V": 16.71, "PBE0-D3(BJ)": 16.78, "r²SCAN-D4": 16.61, "B2GP-PLYP-D3(BJ)": 16.61, "CCSD(T)": 16.71}, "agreement": "They agree on its sign, and span 0.17 eV (1% of ωB97M-V's).", "of_which_eV": {"zero-point": -0.45, "spin–orbit": 0.0}}]}, {"parts": [{"species": "HCNH", "name": "iminomethyl radical", "spins": {"HCNH": "doublet", "HCNH⁺": "singlet", "HCNH⁻": "singlet"}, "in_ωB97M-V_eV": {"adiabatic ionisation energy": 7.03, "adiabatic electron affinity": 0.42}}, {"species": "H", "name": "hydrogen atom", "spins": {"H": "doublet", "H⁺": "singlet", "H⁻": "singlet"}, "in_ωB97M-V_eV": {"adiabatic ionisation energy": 13.45, "adiabatic electron affinity": 0.76}}], "thresholds": [{"bond dissociation energy at 0 K": "CH2=NH → HCNH + H", "eV": {"ωB97M-V": 4.05, "PBE0-D3(BJ)": 3.92, "r²SCAN-D4": 3.87, "B2GP-PLYP-D3(BJ)": 3.96, "CCSD(T)": 4.07}, "agreement": "They agree on its sign, and span 0.20 eV (5% of ωB97M-V's).", "of_which_eV": {"zero-point": -0.39, "spin–orbit": 0.0}}, {"dissociative ionisation": "e⁻ + CH2=NH → HCNH⁺ + H + 2 e⁻", "eV": {"ωB97M-V": 11.09, "PBE0-D3(BJ)": 11.17, "r²SCAN-D4": 11.17, "B2GP-PLYP-D3(BJ)": 10.98, "CCSD(T)": 11.08}, "agreement": "They agree on its sign, and span 0.19 eV (2% of ωB97M-V's).", "of_which_eV": {"zero-point": -0.33, "spin–orbit": 0.0}, "dissociation_energy_of_CH2=NH⁺_into_these_in_ωB97M-V_eV": 1.27}, {"dissociative ionisation": "e⁻ + CH2=NH → HCNH + H⁺ + 2 e⁻", "eV": {"ωB97M-V": 17.5, "PBE0-D3(BJ)": 17.56, "r²SCAN-D4": 17.47, "B2GP-PLYP-D3(BJ)": 17.54, "CCSD(T)": 17.67}, "agreement": "They agree on its sign, and span 0.20 eV (1% of ωB97M-V's).", "of_which_eV": {"zero-point": -0.39, "spin–orbit": 0.0}, "dissociation_energy_of_CH2=NH⁺_into_these_in_ωB97M-V_eV": 7.69}, {"dissociative attachment": "e⁻ + CH2=NH → HCNH⁻ + H", "eV": {"ωB97M-V": 3.63, "PBE0-D3(BJ)": 3.68, "r²SCAN-D4": 3.67, "B2GP-PLYP-D3(BJ)": 3.68, "CCSD(T)": 3.67}, "agreement": "They agree on its sign, and span 0.05 eV (1% of ωB97M-V's).", "of_which_eV": {"zero-point": -0.4, "spin–orbit": 0.0}}, {"dissociative attachment": "e⁻ + CH2=NH → HCNH + H⁻", "eV": {"ωB97M-V": 3.29, "PBE0-D3(BJ)": 3.34, "r²SCAN-D4": 3.19, "B2GP-PLYP-D3(BJ)": 3.45, "CCSD(T)": 3.34}, "agreement": "They agree on its sign, and span 0.26 eV (8% of ωB97M-V's).", "of_which_eV": {"zero-point": -0.39, "spin–orbit": 0.0}}, {"ion pair": "e⁻ + CH2=NH → HCNH⁺ + H⁻ + e⁻", "eV": {"ωB97M-V": 10.32, "PBE0-D3(BJ)": 10.58, "r²SCAN-D4": 10.5, "B2GP-PLYP-D3(BJ)": 10.47, "CCSD(T)": 10.36}, "agreement": "They agree on its sign, and span 0.26 eV (3% of ωB97M-V's).", "of_which_eV": {"zero-point": -0.33, "spin–orbit": 0.0}}]}], "notes": ["In ωB97M-V the lowest dissociative ionisation here is e⁻ + CH2=NH → HCNH⁺ + H + 2 e⁻, at 11.09 eV. It's the lowest in the other methods too.", "In ωB97M-V the lowest dissociative attachment here is e⁻ + CH2=NH → H2CN + H⁻, at 2.93 eV. It's the lowest in the other methods too."]}, "structures": [{"species": "CH2=NH", "spin": "singlet", "in_ωB97X-D3(BJ)": {"parts": [{"part": "CH2", "count": 1, "distances_Å": {"C–H": [1.092, 1.096]}, "Hirshfeld_charge_e": 0.13}, {"part": "NH", "count": 1, "distances_Å": {"C–N": 1.263, "N–H": 1.021}, "Hirshfeld_charge_e": -0.13}], "zero_point_energy_eV": 1.097, "harmonic_wavenumbers_cm⁻¹": "1081 1118 1177 1380 1499 1747 3056 3152 3479", "atoms_Å": "C 0.000 0.000 0.000; N 0.913 -0.647 -0.586; H -0.489 -0.446 0.868; H -0.348 0.995 -0.300; H 1.282 -0.117 -1.377"}}, {"species": "CH2=NH⁺", "spin": "doublet", "⟨S²⟩_in_ωB97M-V": 0.76, "starts_relaxed": {"by the learned potential": 30, "by DFT": 7}, "in_ωB97X-D3(BJ)": {"parts": [{"part": "CH2", "count": 1, "distances_Å": {"C–H": [1.1, 1.105]}, "Hirshfeld_charge_e": 0.59, "Hirshfeld_spin": 0.19}, {"part": "NH", "count": 1, "distances_Å": {"C–N": 1.227, "N–H": 1.021}, "Hirshfeld_charge_e": 0.41, "Hirshfeld_spin": 0.81}], "zero_point_energy_eV": 0.991, "harmonic_wavenumbers_cm⁻¹": "582 640 990 1078 1353 1748 2971 3088 3533", "atoms_Å": "C 0.000 0.000 0.000; N 0.920 -0.438 -0.683; H -0.376 -0.572 0.861; H -0.459 0.974 -0.248; H 1.576 -0.373 -1.463"}}], "notes_on_the_results": {"doubts": ["The methods disagree on the spin of NH⁺: the quartet is lower in PBE0-D3(BJ) and r²SCAN-D4, by up to 0.21 eV. The relaxed NH⁺ is taken as the doublet in every method.", "In the reference determinant of CCSD(T), NH⁺ is a mixture of spins (⟨S²⟩ is 1.07, against 0.75 for a pure doublet), which makes CCSD(T) less sure."]}, "run_times": ["ωB97X-D3(BJ) relaxations of a neutral species, with its vibrations, and its single points in four functionals and with spin–orbit coupling, and its ions at that structure, its Hartree–Fock orbitals and its dipole in small fields, in PySCF, 6 runs (1 to 5 atoms): 6 to 83 s each on 4 vCPUs (AMD EPYC).", "CCSD(T) in a quadruple-zeta basis, in PySCF, 17 runs (1 to 5 atoms): 4 to 31 s each on 4 vCPUs (AMD EPYC, Intel Xeon).", "search over the ions' shapes, conformers and spins, with the learned potential OrbMol-v2, 4 runs (3 to 5 atoms): 19 to 38 s each on 4 vCPUs (AMD EPYC).", "ωB97X-D3(BJ) relaxations of a cation, with its vibrations, and its single points in four functionals and with spin–orbit coupling, in PySCF, 6 runs (1 to 5 atoms): 4 to 230 s each on 4 vCPUs (AMD EPYC, Intel Xeon).", "ωB97X-D3(BJ) relaxations of an anion, in PySCF (5 atoms): 48 s on 4 vCPUs (Intel Xeon).", "search over shapes, conformers and spins, with the learned potential OrbMol-v2, 3 runs (2 to 4 atoms): 9 to 13 s each on 4 vCPUs (AMD EPYC).", "ωB97X-D3(BJ) relaxations of an anion, with its vibrations, and its single points in four functionals and with spin–orbit coupling, in PySCF, 5 runs (1 to 4 atoms): 4 to 53 s each on 4 vCPUs (AMD EPYC)."]}